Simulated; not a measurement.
{"formula": "NiInPuO6", "space_group": "P-31c", "property": "magnetic ground state among collinear orders", "method": {"name": "r²SCAN+U (U = 2.4 eV on Ni and 1 eV on Pu)", "program": "dft", "known_error": "On oxides and halides with a U in our tests, it told rightly whether a magnet has a net moment or is an antiferromagnet in 158 of 184, missed measured ordered moments by 0.3 μB on average, and gave an order to 10 of 11 that really have none."}, "notes": ["The moments are spins alone, and a site's is that within a sphere whose radius is about 0.4 of its atom's shortest bond.", "The values with spin–orbit coupling rest on a further run, with no atom moved and the spins started along c. All the others leave it out. A small change in an actinide's spin doesn't show that the coupling matters little.", "The moments on plutonium are the spins alone, without the orbital moment, which opposes the spin and is usually as large or larger. The real moments on plutonium, and their order, may be quite different, or they may vanish.", "In our tests on oxides, the gap in r²SCAN with a U missed measured ones by 0.5 eV on average, and was about as often too wide as too narrow.", "With spin–orbit coupling a gap in r²SCAN+U is usually too narrow, so it needn't be nearer the real one than the gap without."], "caution": "Some of these results are doubtful; see the notes after them.", "values": {"magnetic_order": "antiferromagnetic", "kind_of_order_is_decided_in_this_method": true, "net_moment_μB_per_formula_unit": 0.0, "site_moments_μB": {"Ni": [1.67, -1.67], "Pu": [1.27, -1.27], "O": [0.12, -0.12]}, "with_spin_orbit": {"sizes_of_spin_moments_μB": {"Ni": 1.67, "Pu": 1.15}}, "without_it_on_the_same_k_points": {"sizes_of_spin_moments_μB": {"Ni": 1.67, "Pu": 1.27}}, "list_of_orders": [{"order": "the ground state's order (spins opposed in all of the Ni–Pu pairs at 2.99 Å and none at 4.69 Å)", "energy_meV_per_magnetic_atom": -6.4}, {"order": "spins opposed in all of the Ni–Pu pairs at 2.99 Å and half at 4.69 Å", "energy_meV_per_magnetic_atom": -4.7}, {"order": "Ni opposed to Pu (spins opposed in all of the Ni–Pu pairs at 2.99 Å and all at 4.69 Å)", "energy_meV_per_magnetic_atom": -2.9}, {"order": "spins opposed in 2/3 of the Ni–Pu pairs at 2.99 Å and all at 4.69 Å", "energy_meV_per_magnetic_atom": -2.2}, {"order": "parallel spins", "energy_meV_per_magnetic_atom": 0}]}, "structure": {"cell": {"a": 5.182, "c": 9.406}, "sites": [["Ni", "2c", "1/3", "2/3", 0.25], ["In", "2b", 0, 0, 0], ["Pu", "2d", "2/3", "1/3", 0.25], ["O", "12i", 0.0068, 0.3477, 0.6322]], "relaxed_in": "r²SCAN+U (U = 2.4 eV on Ni and 1 eV on Pu)", "starting_structure": "a calculated one from the Alexandria database"}, "ground_state": {"method": "r²SCAN+U", "program": "dft", "energy_above_hull_meV_per_atom": 138}, "notes_on_the_results": {"notes": ["By their coarse meshes of k-points, the list's energies can be several meV off.", "Spins are opposed in all of the Ni–Pu pairs at 2.99 Å. The spins form alternating (100) layers, 1.5 to 3.0 Å apart.", "This is the lowest state found from 15 collinear starts. The list's distances and energies, per Ni or Pu atom, are from rougher runs with fewer k-points, on the structure relaxed from parallel spins. With the two compared states relaxed and with the full k-points, this state lies 6.7 meV per Ni or Pu atom below parallel spins. The list leaves out further states, from −2.0 up.", "The electrons with a U may settle in several states, and this is the lowest that a search found in this cell."]}}